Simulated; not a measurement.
{"material": "amorphous Si₆₅Sr₂₀B₁₅ oxynitride with 47% N", "nominal_atomic_percent": {"B": 6.26, "N": 27.39, "O": 30.89, "Si": 27.12, "Sr": 8.34}, "how_its_cells_were_made": "The learned potential PET-MAD-S 1.6 cooled 6 melts of about 100 atoms (starting temperature 3600 to 4300 K) at 100 to 120 K/ps, with its pressure corrected to DFT's, to 45% of their starting temperature, and then to 300 K in a few ps. VASP, in r²SCAN+rVV10 without spin, then relaxed each glass's atoms and volume at 0 K. Springs kept the hot anions from pairing. So fast a quench leaves more disorder than a real glass has, and the composition may really crystallise or unmix.", "caution": "Some of these results are doubtful; see the notes after them.", "cell": "Number 5 of 6. One cell's values scatter about the glass's.", "atoms_in_the_cell": {"B": 6, "N": 28, "O": 32, "Si": 28, "Sr": 9}, "structure": {"method": "A learned potential's quench, last relaxed in r²SCAN+rVV10 by our DFT code.", "cubic_cell_side_angstrom": 11.012, "positions_angstrom": {"B": [[4.29, 3.04, 3.24], [6.26, 7.1, 2.08], [2.84, 8.8, 10.56], [7.32, 11.0, 10.88], [3.21, 1.22, 7.39], [4.92, 6.11, 6.53]], "N": [[9.69, 3.3, 3.76], [2.55, 5.77, 2.04], [9.22, 3.09, 9.55], [6.76, 6.49, 0.88], [4.23, 1.1, 8.22], [10.34, 8.49, 6.57], [7.73, 3.42, 5.73], [8.76, 6.56, 6.0], [7.7, 4.87, 8.1], [4.23, 4.22, 3.85], [2.1, 9.68, 9.92], [3.57, 6.55, 6.17], [4.16, 1.91, 2.55], [7.13, 9.94, 0.76], [5.96, 7.15, 6.61], [8.77, 10.18, 3.15], [0.85, 3.34, 1.7], [3.56, 8.0, 0.33], [2.15, 1.51, 6.62], [1.48, 2.16, 4.01], [0.01, 1.42, 10.73], [5.13, 6.69, 2.89], [0.05, 10.86, 5.13], [2.93, 10.81, 3.82], [6.84, 4.07, 10.64], [9.4, 8.13, 1.31], [6.56, 2.59, 8.29], [5.28, 4.7, 6.64]], "O": [[0.72, 10.46, 7.72], [7.85, 0.61, 5.25], [7.55, 9.14, 5.91], [9.99, 6.28, 8.36], [6.18, 0.55, 10.1], [6.05, 10.55, 3.61], [10.59, 2.14, 5.94], [6.99, 8.13, 2.72], [1.15, 5.2, 10.77], [10.39, 7.41, 3.84], [2.05, 0.96, 1.43], [2.02, 8.67, 5.22], [3.74, 4.9, 9.81], [8.16, 8.07, 8.2], [4.92, 4.51, 1.35], [9.23, 10.79, 7.26], [0.79, 6.46, 5.81], [2.93, 8.43, 2.88], [7.51, 1.67, 2.91], [10.08, 4.35, 6.55], [10.73, 5.74, 1.88], [10.56, 1.04, 2.68], [7.38, 4.25, 2.38], [1.9, 8.0, 7.74], [2.26, 2.88, 10.46], [0.53, 9.63, 2.98], [1.62, 4.27, 8.27], [9.13, 2.82, 1.19], [8.54, 0.62, 10.71], [0.99, 7.79, 1.38], [10.73, 8.64, 9.22], [6.59, 10.91, 7.55]], "Si": [[10.35, 7.18, 5.44], [2.67, 1.21, 3.01], [5.89, 1.03, 8.49], [2.01, 9.47, 3.79], [1.27, 2.12, 0.53], [2.58, 7.45, 1.62], [8.39, 2.98, 2.61], [1.13, 4.99, 1.4], [4.16, 5.35, 2.58], [2.15, 7.36, 6.24], [6.68, 3.82, 7.01], [7.65, 3.56, 9.28], [9.45, 2.0, 10.8], [10.59, 10.16, 6.59], [8.1, 9.07, 1.88], [6.51, 4.85, 1.03], [7.78, 10.64, 6.51], [1.22, 9.18, 8.61], [9.07, 5.38, 7.27], [0.1, 2.57, 3.05], [7.5, 7.69, 6.68], [10.36, 10.66, 3.55], [7.47, 0.23, 3.7], [0.97, 1.34, 5.43], [9.79, 7.9, 8.11], [2.22, 4.44, 9.72], [10.58, 7.38, 2.19], [9.38, 3.24, 5.49]], "Sr": [[4.79, 10.31, 1.63], [6.71, 5.39, 4.48], [5.51, 6.4, 9.5], [0.24, 2.33, 8.34], [9.2, 5.78, 10.84], [4.97, 8.65, 4.72], [4.68, 2.73, 10.69], [2.86, 4.14, 6.09], [10.93, 10.06, 0.41]]}}, "density": {"method": "The volume that VASP's r²SCAN+rVV10 gave after the learned potential's quench.", "known_error": "It was 4% from the measured density (root mean square) in 45 oxide glasses and dense films.", "g_per_cm3": 3.16}, "thermal_conductivity": {"method": "Calculated by the harmonic theory of Allen and Feldman, in r²SCAN+rVV10 without spin, by our plane-wave PAW DFT code. That relaxed the cell's atoms again at its volume, to 0.003 eV/Å, and found its force constants by perturbation theory, at 500 eV and Γ. They were interpolated to 4×4×4 wavevectors, with the long-ranged forces of the Born charges. A mode's diffusivity sums its couplings to the others by the heat flux, and we gave that sum's delta function a Gaussian's standard deviation of 1.5 meV, which is four spacings of the lower half of the modes. The modes have Bose–Einstein statistics, and the structure is frozen at every temperature. Anharmonicity, the long free paths of sound waves, any electrons' heat and a film's interfaces are left out.", "known_error": "It usually reads low, and it failed its check on films. For about 55 bulk oxide glasses at room temperature, it gave a median 0.8 of the measured value, and 0.65 to 1.1 for eight in ten. About a quarter of those were measured as diffusivities, which we multiplied by our own heat capacities. For 19 oxide and nitride films the median was 0.8 too, but that range was 0.5 to 1.6, and it predicted the changes between one laboratory's films no better than assuming none. In–Zn and In–Ga–Zn oxides read 0.45 to 0.75, and no oxide of Hf or Zr could be checked. Other temperatures are nearly unchecked, and the cold values can be much lower still, as Si₃N₄'s was at 100 K.", "at_300_k_w_per_m_k": 0.773, "along_x_y_and_z_at_300_k_w_per_m_k": [0.792, 0.807, 0.72], "by_temperature_w_per_m_k": {"100 K": 0.341, "150 K": 0.5, "200 K": 0.618, "250 K": 0.706, "300 K": 0.773, "400 K": 0.864, "500 K": 0.921, "600 K": 0.958}}, "dielectric_response": {"method": "Perturbation theory in r²SCAN+rVV10 by our DFT code, on a shifted 2×2×2 mesh, with the ions' part from the harmonic modes at Γ. One soft mode can dominate that part in a cell.", "known_error": "These weren't themselves checked against measurements. In 356 oxide cells both constants were a median 2% above those of a method in VASP, whose static constant erred by about 25% against measured oxides. That one was 1.6 to 1.8 times too high for five of nine films with much La or Zr, and only 0.4 to 0.6 of the four highest measured constants, those of Nb₂O₅, SrTa₂O₆, LaLuO₃ and a bismuth borate.", "electronic_dielectric_constant": 3.15, "static_dielectric_constant": 8.41, "mean_born_charges_e": {"B": 1.8, "N": -2.23, "O": -1.9, "Si": 3.23, "Sr": 2.46}}, "notes_on_the_results": {"caution": ["In this cell, as last relaxed in r²SCAN+rVV10 by our DFT code, boron has only two neighbours within 2 Å at 3 of 6 sites. The learned potential's fast quench often leaves such atoms, which a real glass needn't have. In r²SCAN+rVV10, cells with them typically have a harmonic mode at 1,800 to 2,100 cm⁻¹, which cells without them lack."]}, "run_times": ["r²SCAN+rVV10 relaxation, perturbation theory with a field and Allen–Feldman sums in our DFT code (103 atoms): 414 s on 16 vCPUs (AMD EPYC)."]}